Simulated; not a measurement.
{"defect": "C in place of Si (an antisite)", "passivant": "H", "place": "3.8 Å into the 4H-SiC from interface 2, the C face, (000-1), of 4H-SiC under SiO₂", "stack": "SiO₂ on the polar faces of 4H-SiC", "series": ["H beside C on the Si site of 4H-SiC in a stack of SiO₂ on the polar faces of 4H-SiC, by its depth at interface 2, the C face, (000-1), of 4H-SiC under SiO₂"], "model": "The clean cell has 282 atoms and is 11.1 × 11.1 Å in the plane. It repeats 15 Å of 4H-SiC and 11 Å of amorphous SiO₂, with no vacuum. In the plane the 4H-SiC has r²SCAN's lattice constant (a = 3.078 Å). The film is one small, fully bonded network of about 2.2 g/cm³, which stands in for the glass. Interface 1 has 11 Si–O bonds to the film, with one C adatom on three Si. Interface 2 has eight C–Si and three C–O bonds to the film. The cell is one of 48 networks that were annealed by switching bonds under a model of springs, with eight H atoms on chosen sorts of site. The learned potential PET-MAD relaxed the lowest, and r²SCAN chose among eight for a low energy, a clean gap, a small field in the channel and a usual density. The cell was aged until 47 anneals and pushes with PET-MAD proposed nothing that r²SCAN put 0.01 eV lower. r²SCAN then relaxed its atoms and its period. A real interface has many local structures, and this is only one.", "method": "Plane-wave PAW DFT in our DFT code, with waves that fade out about a cutoff of 510 eV and end at 561, the one k-point (¼, ¼, ¼) and 0.01 eV of Gaussian smearing. The meta-GGA r²SCAN and the screened hybrid HSE06 each relaxed all the atoms, at a fixed lattice. The learned potential PET-MAD, which knows no charge, relaxed 50 starts of the bare defect and 72 with the passivant, and proposed their forms. Rough neutral single points, and then the relaxed states' orbitals, suggested which charges could be stable with the Fermi level between about -0.2 and 3.4 eV on HSE06's scale below. No charge past ±4 was tried, nor past ±2 in a cell that differs from the clean one only by an O atom or an added H. r²SCAN relaxed the likeliest forms, and any that were built by rule, with the charge +2, +1, 0, −1 or −2 when bare and +3, +2, +1, 0, −1, −2 or −3 with the passivant. In each charge that the bare defect or the passivated one held, it also relaxed any new form among the lowest two that another learned potential found from those forms and 32 or more distortions. For the bare and the passivated defect that search had two rounds, whose starts and forms are counted together, repeats included. The second had more and other distortions, and handed up to twice as many forms to r²SCAN. HSE06 relaxed the lowest of them, and further starts. Each charge's lowest state was then solved again with a free spin and a search for lower electronic states. A charge counts only if it stays at the defect, and its periodic images are removed by this study's own solution of Komsa and Pasquarello's model for layered dielectrics. The single points are only of the charges that HSE06 holds. So small a cell can't show a shallow level. A layer's band edges are calculated apart, in the same functional on a k-mesh, and lined up by the potential at its inner atoms. They are the bulk material's, and lack a thin layer's confinement, though a monolayer's are those of the lone sheet. A crystal's have r²SCAN's shift from spin–orbit coupling, which nothing else has, and a glass's lie in the tails of its bands. No energy has vibrations or temperature.", "known_errors": "Against 10 measured activation energies of H₂'s reaction with dangling bonds and of the H's loss, with zero-point terms, HSE06 was 0.35 eV off on average (16% of their size). That missed our marks, but beat predicting no change between like cases. The others' mean misses were: HISS 0.36 eV (17%), r²SCAN 0.39 eV (18%). At the Si and Ge of a channel, its barriers counted from H₂ in the gas were on average 0.33 eV too low (21%), and its energies to free an H atom 0.48 eV too high (18%). Some of the measured barriers count from H₂ dissolved in the oxide, which could move that first error by 0.1 eV (6%) either way. Those are all in Si, SiGe, SiC or SiO₂, and no other material's, passivant's or step's energy was checked. r²SCAN's anharmonic X–H stretches were on average 2.6% from 12 measured ones, some of them on free surfaces. That failed our check, as it did no better between like cases than predicting no change. Against 10 measured levels of dangling bonds at Si and SiC under SiO₂, HSE06 was 0.58 eV off on average (28% of the gap). That failed our check, as it did no better between like cases than predicting no change. On Si its +1/0 levels were on average 0.31 eV too low (28%), and its 0/−1 levels 0.13 eV too high (12%). On SiC those of a C adatom over a second-layer C, which may not be the measured centre, were 2.01 eV too high (62%). On the hollow site, which was tried afterwards, its +1/0 level was 0.43 eV too low (13%), and its 0/−1 level 0.92 eV too high (28%). Against 46 measured levels of main-group defects in bulk crystals, placed in the middle of such stacks' channels, HSE06 gave a value for 43, and was 0.13 eV off on average (7% of the gap). That missed our marks, but beat predicting no change between like cases. Against 24 measured levels of transition metals placed likewise, HSE06 was 0.18 eV off on average (13% of the gap). That passed our check. Against 9 measured levels in insulators, which are less surely assigned, HSE06 gave a value for 7, and was 0.54 eV off on average (8% of the insulator's calculated gap), mostly too low. That missed our marks, but beat predicting no change between like cases. Against 36 measured valence offsets at insulators, HSE06 was 0.73 eV off on average (36% of their size), mostly too low. That missed our marks, but beat predicting no change between like cases. HSE06's isotropic hyperfine couplings were a median of 22% from 9 measured ones. That missed our marks, but beat predicting no change between like cases. This stack's HSE06 barrier for holes from 4H-SiC into amorphous SiO₂, at its (0001) face, is 0.64 eV (23%) under the median of 4 laboratories' measurements, which span 1.1 eV. This stack's HSE06 barrier for electrons from the valence edge of 4H-SiC into amorphous SiO₂, at its (0001) face, is 0.72 eV (12%) under one laboratory's measurement. A 4×4 k-mesh moved r²SCAN's formation energies of seven defects by up to 0.03 eV (about 1%) in a stack on Si that is 12 Å wide, and a Si vacancy's by 0.18 eV (about 5%) in one of 11 Å. The search for forms had one round unless the method says two, and it can miss a lower one, above all in a glass. After one round, a harder search put some charge over 0.1 eV lower in r²SCAN in 18 of 70 random defects, by 0.55 eV on average (19% of those formation energies) and up to 1.3. After two, a third round did so in 8 of 50 others, by 0.47 eV on average (23% of those formation energies) and up to 1.0. A state with fewer than two unpaired electrons had our DFT code's light search for lower electronic states, and its standard one lowered none of 180 such states. In 139 defects, VASP's r²SCAN levels on the same structures differed by 0.02 eV on average (0.8% of the first layer's HSE06 gap). In 73 cases drawn at random, a wider search from another seed found a passivated form over 0.1 eV lower in r²SCAN for 21, by up to 3.44 eV (74% of its binding energy). In 69 cases, VASP's r²SCAN binding energy on the same structures differed by 0.03 eV on average (0.5%).", "notes": ["In HSE06's charge +1 and 0 the passivant isn't bonded to C283, as it is in the rest. A level between the two sorts moves the passivant, which may have a barrier.", "The lone interstitial: In HSE06's charge +1 it brings the new bonds Si87–H283 and C102–H283. In HSE06's charge −1 it brings the new bonds Si76–H283, Si81–H283, Si87–H283 and Si116–H283.", "Bare: In charge +1 it lies 5.5 Å into the 4H-SiC from interface 2, the C face, (000-1), of 4H-SiC under SiO₂.", "Bare: At a level outside the gap of 4H-SiC, one of the two charges would in time give its carrier to those bands. It stays at the defect here, since this thin cell's gap is wider or its own atoms hold it."], "conventions": "Edges, levels and orbitals count from each functional's own valence edge of 4H-SiC, where that layer comes nearest to the bare defect, though a lone interstitial inside that layer counts from the edge at its own place. A built-in field makes that edge vary with depth, which moves any energy that changes the charge. A binding energy is what it takes to remove the passivant, and a reaction energy is negative where passivation gives energy off. An energy at an edge or at mid-gap has the Fermi level there in 4H-SiC, and each defect in its lowest held charge. Atoms keep their numbers in the clean stack, added ones follow those, and z runs across the layers. Each near atom is at its periodic image nearest the defect, so a bond may cross the cell's edge. An IAO charge is an atom's charge in our DFT code's intrinsic atomic orbitals.", "band_edges_eV": {"HSE06": {"4H-SiC": {"valence": 0.0, "conduction": 3.13}, "amorphous SiO₂": {"valence": -2.41, "conduction": 5.06}}, "HISS": {"4H-SiC": {"valence": 0.0, "conduction": 3.67}, "amorphous SiO₂": {"valence": -2.72, "conduction": 5.82}}, "TASK": {"4H-SiC": {"valence": 0.0, "conduction": 2.96}, "amorphous SiO₂": {"valence": -2.17, "conduction": 6.32}}, "r²SCAN": {"4H-SiC": {"valence": 0.0, "conduction": 2.6}, "amorphous SiO₂": {"valence": -1.97, "conduction": 4.39}}, "G₀W₀ from HSE06, in the bulk crystal, on HSE06's scale, with no like correction to the defect's levels": {"known_error": "G₀W₀'s edges aren't shown to be better than the hybrids'. It has no vertex terms or vibrations, its gap of Si is 1.41 eV, or 26% over the 1.12 measured at room temperature, and a start from r²SCAN made seven crystals' gaps 6 to 15% narrower.", "4H-SiC": {"valence": -0.68, "conduction": 3.01}}}, "binding_energy_eV": {"against a free H atom": {"with both in charge +1": {"HSE06": 3.61, "HISS": 3.65, "r²SCAN": 3.54}, "with both in charge 0": {"HSE06": 1.88, "HISS": 2.02, "r²SCAN": 2.03}, "at the valence edge": {"HSE06": 3.3, "HISS": 3.64, "r²SCAN": 3.07}, "at mid-gap": {"HSE06": 1.88, "HISS": 2.02, "r²SCAN": 2.03}, "at the conduction edge": {"HSE06": 2.31, "HISS": 2.58, "r²SCAN": 2.31}}, "against interstitial H, as found at one place 7.0 Å into the 4H-SiC": {"at the valence edge, where HSE06 gives that the charge +1": {"HSE06": 1.63, "r²SCAN": 1.72}, "at mid-gap, where HSE06 gives that the charge +1": {"HSE06": 1.77, "r²SCAN": 1.98}, "at the conduction edge, where HSE06 gives that the charge −1": {"HSE06": 1.09, "r²SCAN": 1.15}}}, "reaction_energy_at_mid-gap_eV": {"exchanging atoms with H₂ molecules": {"HSE06": 0.39, "HISS": 0.24, "r²SCAN": 0.31}}, "effect on the gap of 4H-SiC": {"bare, it is neutral across the gap; with the passivant, it has a deep level in the gap": ["HSE06", "HISS", "TASK", "r²SCAN"]}, "lowest_held_charges_as_the_Fermi_level_rises_through_that_gap": {"bare": {"HSE06": ["0"], "HISS": ["0"], "TASK": ["0"], "r²SCAN": ["0"]}, "passivated": {"HSE06": ["+1", "0", "−1"], "HISS": ["+1", "0", "−1"], "TASK": ["+1", "0", "−1"], "r²SCAN": ["+1", "0", "−1"]}}, "charge_transition_levels_eV": {"bare": {"+1/0": {"HSE06": -0.3, "HISS": -0.01, "TASK": -0.44, "r²SCAN": -0.47}}, "passivated": {"+1/0": {"HSE06": 1.43, "HISS": 1.61, "TASK": 1.2, "r²SCAN": 1.04}, "0/−1": {"HSE06": 2.7, "HISS": 3.12, "TASK": 2.44, "r²SCAN": 2.32}}}, "agreement_of_the_functionals": {"spread_of_the_binding_energy_at_mid-gap": "0.15 eV, or 8% of HSE06's binding energy", "all_give_the_reaction_with_the_elements_one_sign": true}, "bare_at_mid-gap_in_HSE06": [{"charge": "0", "net_spin_moment_mu_B": 0, "atoms": [{"atom": "C283", "bonds_angstrom": {"C38": 1.651, "C41": 1.658, "C35": 1.682, "C68": 1.689}, "bond_angles_degrees": [108.3, 108.8, 109.1, 109.5, 110.1, 111.0], "iao_charge": 0.09}], "new_bonds_angstrom": {"C35–C283": 1.68, "C38–C283": 1.65, "C41–C283": 1.66, "C68–C283": 1.69}, "largest_move_of_a_host_atom_angstrom": {"within 5 Å": 0.23, "beyond": 0.12}, "included_correction_for_periodic_images_eV": 0.0}], "passivated_in_HSE06": [{"charge": "+1", "net_spin_moment_mu_B": 0, "atoms": [{"atom": "C283", "bonds_angstrom": {"C68": 1.51, "C41": 1.523, "C38": 1.527}, "bond_angles_degrees": [119.2, 119.7, 119.8], "iao_charge": 0.17}, {"atom": "H284", "bonds_angstrom": {"C35": 1.082}, "iao_charge": 0.18}], "new_bonds_angstrom": {"C35–H284": 1.08, "C38–C283": 1.53, "C41–C283": 1.52, "C68–C283": 1.51}, "largest_move_of_a_host_atom_angstrom": {"within 5 Å": 0.31, "beyond": 0.18}, "localised_orbitals": [{"eV": 1.7, "spin": "both", "filling": 0.0, "share_on_the_near_atoms": 0.74, "largest_shares": {"C283": 0.31, "C41": 0.06, "C38": 0.05, "C68": 0.05}}], "included_correction_for_periodic_images_eV": 0.09}, {"charge": "0", "net_spin_moment_mu_B": 1, "atoms": [{"atom": "C283", "bonds_angstrom": {"C68": 1.554, "C41": 1.567, "C38": 1.569}, "bond_angles_degrees": [119.2, 120.0, 120.0], "iao_charge": -0.04}, {"atom": "H284", "bonds_angstrom": {"C35": 1.095}, "iao_charge": 0.19}], "new_bonds_angstrom": {"C35–H284": 1.09, "C38–C283": 1.57, "C41–C283": 1.57, "C68–C283": 1.55}, "largest_move_of_a_host_atom_angstrom": {"within 5 Å": 0.29, "beyond": 0.17}, "hirshfeld_spins": {"C283": 0.44}, "hyperfine_couplings_MHz": [{"atom": "C283", "isotope": "C-13", "isotropic": 104.3, "principal_values": [40.5, 40.6, 231.8]}, {"atom": "Si57", "isotope": "Si-29", "isotropic": -59.6, "principal_values": [-66.3, -57.0, -55.6]}, {"atom": "Si56", "isotope": "Si-29", "isotropic": -57.2, "principal_values": [-63.7, -54.7, -53.4]}, {"atom": "H284", "isotope": "H-1", "isotropic": -25.8, "principal_values": [-47.0, -46.5, 16.2]}], "localised_orbitals": [{"eV": 1.19, "spin": "up", "filling": 1.0, "share_on_the_near_atoms": 0.79, "largest_shares": {"C283": 0.33, "C38": 0.06, "C41": 0.06, "C68": 0.06}}, {"eV": 3.08, "spin": "down", "filling": 0.0, "share_on_the_near_atoms": 0.71, "largest_shares": {"C283": 0.29, "H284": 0.05}}], "included_correction_for_periodic_images_eV": 0.0, "near_atoms_angstrom": {"C283": [0.73, 0.23, 0.38], "H284": [-0.73, -0.23, -0.38], "C38": [1.4, -0.99, -0.35], "C41": [0.66, 1.62, -0.34], "C68": [0.34, 0.11, 1.88], "C35": [-1.74, -0.51, -0.68], "Si23": [1.41, -1.1, -2.3], "Si26": [0.59, 1.74, -2.26], "Si51": [-2.81, 0.78, 0.13], "Si48": [-1.97, -2.19, 0.1], "Si80": [-1.43, -0.42, 2.59], "Si50": [1.02, -2.82, 0.2], "Si54": [-0.64, 2.95, 0.22], "Si20": [-1.6, -0.46, -2.57], "Si56": [3.2, -0.65, 0.2], "Si83": [1.52, -1.15, 2.67], "Si57": [2.36, 2.3, 0.18], "Si86": [0.68, 1.81, 2.68], "C8": [-1.11, 1.32, -3.03]}}, {"charge": "−1", "net_spin_moment_mu_B": 0, "atoms": [{"atom": "C283", "bonds_angstrom": {"H284": 1.098, "C68": 1.613, "C38": 1.616, "C41": 1.618}, "bond_angles_degrees": [98.3, 98.8, 101.8, 116.7, 117.5, 117.6], "iao_charge": -0.18}, {"atom": "H284", "bonds_angstrom": {"C283": 1.098}, "iao_charge": 0.2}], "new_bonds_angstrom": {"C38–C283": 1.62, "C41–C283": 1.62, "C68–C283": 1.61, "C283–H284": 1.1}, "largest_move_of_a_host_atom_angstrom": {"within 5 Å": 0.4, "beyond": 0.17}, "localised_orbitals": [{"eV": 1.92, "spin": "both", "filling": 1.0, "share_on_the_near_atoms": 0.75, "largest_shares": {"C35": 0.35, "C283": 0.11, "H284": 0.1}}], "included_correction_for_periodic_images_eV": 0.08}], "hydrogen's_vibrations_in_r²SCAN": {"charge": "0", "stretches_with_only_that_bond's_atoms_moving_per_cm": [{"bond": "C35–H284", "length_angstrom": 1.098, "with_H": {"harmonic": 2849, "anharmonic_fundamental": 2597}, "with_D": {"harmonic": 2092, "anharmonic_fundamental": 1960}}], "harmonic_modes_of_its_H_with_all_other_atoms_held_per_cm": [920, 951, 2753], "their_zero_point_energy_eV": {"H": 0.287, "D": 0.203}}, "higher_forms_with_the_passivant": {"charge +1": {"r²SCAN": [{"eV_higher": 0.07, "net_spin_moment_mu_B": 0, "new_bonds_angstrom": {"C35–C283": 1.55, "C38–C283": 1.53, "C41–C283": 1.54, "C68–H284": 1.09}}, {"eV_higher": 0.29, "net_spin_moment_mu_B": 0, "new_bonds_angstrom": {"Si20–C283": 2.07, "C35–C38": 1.52, "C35–C68": 1.55, "C35–C283": 1.54, "C41–H284": 1.09, "Si48–C283": 1.96, "Si51–C283": 1.98}, "broken_bonds_angstrom": {"Si20–C35": 3.17, "C35–Si48": 2.67, "C35–Si51": 3.02}}, {"eV_higher": 1.4, "net_spin_moment_mu_B": 0, "new_bonds_angstrom": {"C35–C283": 1.66, "C38–C283": 1.64, "C41–C283": 1.69, "C68–C283": 1.67, "C68–H284": 1.11, "Si86–H284": 1.69}, "broken_bonds_angstrom": {"C68–Si86": 2.48}}]}, "charge 0": {"r²SCAN": [{"eV_higher": 0.08, "net_spin_moment_mu_B": 1, "new_bonds_angstrom": {"C35–C283": 1.58, "C38–C283": 1.58, "C41–C283": 1.59, "C68–H284": 1.1}}, {"eV_higher": 0.29, "net_spin_moment_mu_B": 1, "new_bonds_angstrom": {"C35–C283": 1.6, "C38–H284": 1.1, "C41–C283": 1.57, "C68–C283": 1.58}}, {"eV_higher": 2.33, "net_spin_moment_mu_B": 1, "new_bonds_angstrom": {"C35–C283": 1.67, "C38–C283": 1.64, "C41–C283": 1.71, "C68–C283": 1.63, "C68–H284": 1.09, "Si86–H284": 1.81}, "broken_bonds_angstrom": {"C68–Si86": 2.87}}, {"eV_higher": 2.76, "net_spin_moment_mu_B": 1, "new_bonds_angstrom": {"C35–C283": 1.67, "C38–C283": 1.67, "C41–C283": 1.68, "Si56–H284": 1.81, "Si57–H284": 1.82, "C68–C283": 1.74}}]}, "charge −1": {"r²SCAN": [{"eV_higher": 0.04, "net_spin_moment_mu_B": 0, "new_bonds_angstrom": {"C35–C283": 1.61, "C38–C283": 1.62, "C41–C283": 1.63, "C68–H284": 1.09}}, {"eV_higher": 0.11, "net_spin_moment_mu_B": 0, "new_bonds_angstrom": {"C35–H284": 1.1, "C38–C283": 1.61, "C41–C283": 1.61, "C68–C283": 1.58}}, {"eV_higher": 0.33, "net_spin_moment_mu_B": 0, "new_bonds_angstrom": {"C35–C283": 1.65, "C38–H284": 1.09, "C41–C283": 1.61, "C68–C283": 1.61}}, {"eV_higher": 0.37, "net_spin_moment_mu_B": 0, "new_bonds_angstrom": {"C35–C283": 1.64, "C38–C283": 1.61, "C41–H284": 1.09, "C68–C283": 1.61}}, {"eV_higher": 1.52, "net_spin_moment_mu_B": 0, "new_bonds_angstrom": {"C35–C283": 1.66, "C38–C283": 1.66, "C41–C283": 1.67, "Si56–H284": 1.62, "Si57–H284": 1.62, "C68–C283": 1.75}}]}}, "charges_tried_and_not_held_with_the_passivant": {"r²SCAN": {"+3": "a hole lay in the stack's own filled states, wholly or in part", "+2": "a hole lay in the stack's own filled states, wholly or in part", "−2": "an electron lay in the stack's own empty states, wholly or in part", "−3": "an electron lay in the stack's own empty states, wholly or in part"}}, "run_times": ["r²SCAN relaxation in our DFT code, 49 runs (282 to 283 atoms): 47 to 244 s each on 16 vCPUs (AMD EPYC, Intel Xeon).", "search of the defect's forms with the learned potential PET-MAD, 6 runs (282 to 283 atoms): 276 to 900 s each on 16 vCPUs (AMD EPYC, Intel Xeon).", "r²SCAN single point with a search for lower states in our DFT code, 9 runs (282 to 283 atoms): 88 to 342 s each on 16 vCPUs (AMD EPYC, Intel Xeon).", "r²SCAN rough single points on the proposed forms in our DFT code, 20 runs (282 to 283 atoms): 31 to 134 s each on 16 vCPUs (AMD EPYC, AMD EPYC 9755, Intel Xeon, Intel Xeon 6975P-C).", "relaxations with a learned potential, and not DFT, 21 runs (282 to 283 atoms): 5 to 20 s each on one shared H100.", "HSE06 relaxation in our DFT code, 12 runs (282 to 283 atoms): 189 to 536 s each on 16 vCPUs (AMD EPYC, Intel Xeon).", "HSE06 single point with a search for lower states in our DFT code, 4 runs (282 to 283 atoms): 28 to 41 s each on one H200.", "HSE06 relaxation in our DFT code, 5 runs (282 to 283 atoms): 14 to 26 s each on one H100.", "HSE06 single point with a search for lower states in our DFT code, 2 runs (282 atoms): 428 to 1,009 s each on 32 vCPUs (AMD EPYC, AMD EPYC 9755).", "HISS single point with a search for lower states in our DFT code, 2 runs (282 atoms): 603 to 2,729 s each on 32 vCPUs (AMD EPYC, Intel Xeon).", "HISS single point with a search for lower states in our DFT code (282 atoms): 53 s on one H200.", "TASK single point with a search for lower states in our DFT code, 3 runs (282 atoms): 84 to 178 s each on 16 vCPUs (AMD EPYC, Intel Xeon).", "r²SCAN relaxation in our DFT code, 37 runs (283 atoms): 10 to 22 s each on one H100.", "r²SCAN single point with a search for lower states in our DFT code, 6 runs (283 atoms): 10 to 18 s each on one H100.", "HSE06 single point with a search for lower states in our DFT code, 3 runs (283 atoms): 34 to 40 s each on one H100.", "HISS single point with a search for lower states in our DFT code, 3 runs (283 atoms): 49 to 61 s each on one H100.", "TASK single point with a search for lower states in our DFT code, 3 runs (283 atoms): 13 to 19 s each on one H100.", "r²SCAN displacements of hydrogen in our DFT code (283 atoms): 1,174 s on 16 vCPUs (AMD EPYC 9755)."]}